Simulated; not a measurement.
{"formula": "MgZnSe2", "space_group": "P-4m2", "property": "barrier to an atom's migration", "of": {"atom": "Se", "mechanism": "interstitial", "path": "the easiest"}, "method": {"name": "HSE06 in a supercell, on paths from nudged elastic bands in the learned potential PET-MAD", "program": "The DFT code, with UPET 0.3.1 and ASE 3.30 for the paths", "known_error": "In our tests on 21 barriers of charged defects in insulators, nearly all of them vacancies, HSE06 missed the measured one by 0.16 eV on average and was too low in 17, where r²SCAN missed by 0.13 eV; none of those defects was neutral."}, "notes": ["The barrier is the least energy, above the lowest form of one isolated interstitial, at which the hops that were found join into an endless path. The energy to make the interstitial, its binding to other defects, and zero-point motion are left out.", "The supercell has 64 atoms and repeats every 11.6 Å, with the crystal's lattice held. The supercell is neutral, but its interstitial may pass charge to the crystal's bands, and a real one may be charged. The lattice is r²SCAN+rVV10's, and HSE06's own could give another barrier. Nothing is added to HSE06 for the dispersion forces that the ground state's method has.", "The potential's own values, the hops' lengths and the size corrections come from structures that the learned potential PET-MAD relaxed and DFT didn't. The potential was trained on r²SCAN.", "Each energy has its own size correction, for the strain between the defect and its periodic copies, which the potential finds in a cell of 256 atoms.", "HSE06 samples the supercell's whole zone with one special k-point.", "For such a defect a potential can be much farther from DFT than for a simple ion in a salt.", "Fixed settings of the search for hops, unless a run says otherwise: BFGS relaxes the defect's forms to 0.015 eV/Å or for 150 steps, whichever comes first. A band starts with 5 to 9 images between its ends, and has springs of 1 eV/Å² and the improved tangent. FIRE moves it to 0.3 eV/Å or for 25 steps, and then, with its top image climbing and looser limits for the others, to 0.04 eV/Å or for 80 steps. A band that passes a resting place is split there. A top image that hasn't settled is then moved on its own, by BFGS. A hop is given up if its ends relax to other places, if over 0.12 eV/Å is left on its top image, or if an atom jumps over 2.2 Å between images. In a larger cell BFGS relaxes each form and saddle to 0.01 eV/Å or for 110 steps, with a saddle kept from moving along its band. Any band still running 120 minutes into the search is stopped, and so is any relaxation at 180 minutes.", "Fixed settings of DFT's correction of a hop: it takes up to 10 quasi-Newton steps, which start from the potential's force constants and move no atom over 0.2 Å. They end once the next is predicted to change the energy by under 0.02 eV, or 0.06 after the last that is allowed, and that change is added. A saddle whose first forces reach 0.15 eV/Å (rms) is also tested by a step off it, if any step is left. HSE06 takes its own such steps after the semilocal functional's, from that one's geometry and force constants wherever it has settled the cell.", "The remaining notes are on the crystal's structure and ground state.", "The gap in r²SCAN+rVV10 is typically 20 to 30% too narrow, by our tests."], "caution": "Some of these results are doubtful; see the notes after them.", "values": {"barrier_eV": 0.42, "path_crosses_the_crystal": "along a, or along a like direction in a separate row", "hops_calculated_in_DFT": [{"between": "form A and form A", "atoms_move_by_Å": [1.67, 1.26, 1.26], "saddle_above_the_lowest_form_eV": 0.42}], "neighbours_of_the_atom_that_moves_farthest": {"at_the_limiting_saddle": "1 Zn at 2.32 Å and 4 Mg at 3.18 Å", "nearest_other_atom_there": "Se at 2.60 Å", "nearest_Zn_there_had_they_not_moved": "1.68 Å"}, "size_correction_in_the_barrier_eV": 0.0, "by_the_learned_potential_alone": {"barrier_eV": 0.41, "energies_along_the_limiting_hop_without_size_correction_eV": [0.0, 0.1, 0.32, 0.41, 0.32, 0.12, 0.0], "limiting_hop_bows_by_Å": 0.0}}, "structure": {"cell": {"a": 4.08, "c": 5.817}, "sites": [["Mg", "1a", 0, 0, 0], ["Zn", "1c", 0.5, 0.5, 0.5], ["Se", "2g", 0, 0.5, 0.2629]], "relaxed_in": "r²SCAN+rVV10", "starting_structure": "an ordered model of a disordered alloy, made by putting other elements into a structure from the Materials Project or the Crystallography Open Database and relaxing it with the learned potential PET-OMat"}, "ground_state": {"method": "r²SCAN+rVV10", "program": "dft", "energy_above_hull_meV_per_atom": 30, "magnetic_order": "none"}, "notes_on_the_results": {"notes": ["As the potential relaxes it, without DFT, the interstitial can rest in several forms. Form A is a pair of Se atoms 2.41 Å apart, in place of one on a site of Se. Form B, which is 0.55 eV higher, is a pair of Se atoms 2.40 Å apart, in place of one on a site of Se.", "For comparison, r²SCAN+rVV10 by the DFT code puts the limiting saddle 0.39 eV above the same form of the interstitial, with the same correction for the cell's size, where HSE06 has 0.42. The semilocal functional's forces were already small for the interstitial and the saddle, which it left as the potential had relaxed them.", "The interstitial and the saddle were both started with a spin, and ended with none.", "On the interstitial as the potential had relaxed it, HSE06 found forces of 0.12 eV/Å (rms), and took 1 step, which moved atoms by up to 0.03 Å. On the saddle as the potential had relaxed it, HSE06 found forces of 0.12 eV/Å (rms), and took 1 step, which moved atoms by up to 0.06 Å.", "In the supercell the potential has 0.41 eV for the saddle that limits its own easiest path, and on the same structures, with no atom moved, a second potential, PET-OMat, has 0.29 eV.", "The search follows a limited number of forms and hops, and can miss a lower path. Of 36 candidate hops, 20 were followed to a saddle, and 12 of those proved to be several hops in a row.", "The remaining notes are on the crystal's structure and ground state.", "Another structure of this formula, one from Alexandria in space group Pna2_1, lies 6 meV per atom below the crystal."]}, "run_times": {"this_property": ["HSE06 single point (4 atoms, 64 k-points): 8 s on 16 vCPUs (AMD EPYC).", "HSE06 single point, 4 runs (65 atoms, 1 k-point, spin-polarised): 95 s to 1.8 min each on 32 vCPUs (AMD EPYC), summing to 6.6 min.", "r²SCAN+rVV10 single point (4 atoms, 64 k-points): 4 s on 4 vCPUs (AMD EPYC).", "r²SCAN+rVV10 single point, 2 runs (65 atoms, 1 k-point, spin-polarised): 19 to 25 s each on 16 vCPUs (AMD EPYC).", "The learned potential PET-MAD, relaxations and nudged elastic bands for an interstitial's hops (65 atoms, at least 20 paths, minima and saddles relaxed again with 257 atoms): 29 min on 16 vCPUs (Intel Xeon).", "The learned potential PET-MAD, finite-difference Hessian to precondition DFT's steps, 2 runs (65 atoms): 36 s each on 4 vCPUs (Intel Xeon).", "Together these used 12 vCPU-hours."]}}